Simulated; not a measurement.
{"step": "CH3CH2CH2* → CH3CH2CH* + H*", "face": "IrSi(011)", "about": "Part of a network of reactions for the thermal atomic layer deposition of IrSi on itself. The slab was cut from the crystal at rev-vdW-DF2's lattice (a = 5.556, b = 3.295, c = 6.265 Å), and is 7.4 Å thick, with its lowest 50% of atoms held and Si outermost. In rev-vdW-DF2 it had the lowest surface energy, by only 1 to 3%, of 38 endings of 9 low-index faces that aren't polar, each in its smallest cell, at chemical potentials midway between those of the film's equilibria with its two neighbouring solids. In rev-vdW-DF2's tests of this slab with Cl, CO and an adatom, a finer k-mesh than the energies' moved an energy of adsorption by up to 0.03 eV (1.6%), and more held layers by 0.07 eV (4.1%), where the percentages are of those energies' mean size.", "method": "Plane-wave PAW DFT in our DFT code. rev-vdW-DF2 made the structures and vibrations, from starts that learned potentials proposed, and r²SCAN+rVV10, optB88-vdW and RPBE are single points on those structures. optB88-vdW is close kin to rev-vdW-DF2, so their agreement shows little, and RPBE has no dispersion, so it binds large fragments too weakly. A star marks what is adsorbed. Each fragment is alone in its cell on a clean face, where a film that grows is crowded and rough. Energies are electronic, with no zero-point energy unless they say so. The slab is Ir48Si48, with its lowest 48 atoms held, in a cell of 1.57 nm² by 25 Å, with a dipole correction. Its k-mesh is 2×2 shifted for structures and 2×2 shifted for energies, which are extrapolated from a Gaussian smearing of 0.2 eV. Each energy had a search for lower electronic states. rev-vdW-DF2's also tested for a magnet, and the other methods have spin only where it found one. Wavenumbers are with the slab held still, so by the reduced mass the stretch of a bond to one of its atoms is too low, by up to about half where that atom is much the lighter. Reactants and products are each at their lowest found, and apart, from runs that aren't among those timed here. Atoms count as bonded within 1.22 times the sum of their covalent radii plus 0.1 Å, and hollows of different stacking aren't told apart.", "search": "The learned potential PET-MAD began 18 scans and 40 guesses with the bonds half made, and refined the lowest, which it also tried at 24 other places. Another learned potential climbed from 32 copies of the lowest tops. DFT tried 3 of the lowest paths, and a lower one may exist. Moves between sites and conformers are taken to be faster than the step. One calculator jumped between all these structures, which is the likely cause of any warning on its trajectory's energy.", "known_errors": ["Against 15 barriers of small molecules on Ru, Rh, Ir and NiAl, derived from measurements (three are those of functionals that match molecular beams, one of them RPBE), the mean absolute error was 0.41 eV (46% of the mean size) in rev-vdW-DF2, 0.50 (55%) in r²SCAN+rVV10, 0.35 (39%) in optB88-vdW and 0.16 (18%) in RPBE. On average rev-vdW-DF2 put the 7 from the gas 0.56 eV (77%) too low, the 5 splittings on the surface 0.29 eV (31%) too low and the 3 recombinations 0.28 eV (22%) too high. In rev-vdW-DF2, 29 differences between them of over 0.2 eV (0.87 on average) were 58% off, and 86% had the right sign. So rev-vdW-DF2 missed our pass mark (0.2 eV and 25%, with differences under 50% off and 85% right in sign). RPBE met it. Trends between faces are barely tested. No measured case had a halogen, a precursor or a large ligand, or was on Mo or a silicide.", "A random 162 steps were searched again on PET-MAD alone, about three times as hard and from another seed. In rev-vdW-DF2 its top was over 0.1 eV lower (about 14% of a typical barrier) in 24, and that much higher in 11. Only 10 of the lower ones were converged saddles that lead to the products, and those were at most 0.5 eV lower.", "As a test of the program alone, VASP made r²SCAN+rVV10 single points on the same structures for 1099 steps of smaller fragments without spin. Its barriers differed from our DFT code's by a mean 0.004 eV (0.6% of their mean size), and by at most 0.03."], "outcome": "The top is a saddle that was converged on DFT's forces, with a negative curvature along its mode. DFT relaxations from its two sides gave the structures before and after it. Those could stop at 0.05 eV/Å, so either may be a shelf and no true minimum.", "top_above_the_reactants_eV": {"rev-vdW-DF2": 1.02, "r²SCAN+rVV10": 1.01, "optB88-vdW": 1.09, "RPBE": 1.17, "range": "0.16 eV, 15% of their mean size (0.08 eV without RPBE)"}, "reaction_energy_eV": {"rev-vdW-DF2": 0.49, "r²SCAN+rVV10": 0.32, "optB88-vdW": 0.67, "RPBE": 0.74, "range": "0.42 eV, 76% of their mean size (0.35 eV without RPBE)", "signs": "agree"}, "rates": {"about": "By transition-state theory, at kT/h over the highest in free energy of the top and the two sides, with no tunnelling, diffusion or count of equivalent paths. Where two fragments meet, a constant is per site, and is to be multiplied by both coverages. The adsorbate's atoms vibrate harmonically on a rigid slab, with imaginary modes and those under 50 cm⁻¹ raised to that, which understates the entropy of what is loosely bound.", "°C": [200, 300, 400], "forward": {"rev-vdW-DF2_zero_point_change_to_the_top_eV": -0.12, "rev-vdW-DF2_prefactor_over_the_top_at_300_°C_per_s": "4.8e+12", "log10_rate_constant_per_s": {"rev-vdW-DF2": [3.1, 4.8, 6.0], "r²SCAN+rVV10": [3.2, 4.9, 6.1], "optB88-vdW": [2.3, 4.2, 5.5], "RPBE": [1.4, 3.4, 4.9], "range": [1.8, 1.5, 1.2], "range_without_RPBE": [0.9, 0.7, 0.6]}}, "backward": {"rev-vdW-DF2_zero_point_change_to_the_top_eV": -0.02, "rev-vdW-DF2_prefactor_over_the_top_at_300_°C_per_s": "1.3e+13", "log10_rate_constant_per_s": {"rev-vdW-DF2": [7.6, 8.6, 9.3], "r²SCAN+rVV10": [6.0, 7.3, 8.2], "optB88-vdW": [8.8, 9.6, 10.1], "RPBE": [8.7, 9.5, 10.1], "range": [2.8, 2.3, 1.9], "range_without_RPBE": [2.8, 2.3, 1.9]}}}, "in_rev-vdW-DF2": {"apart": {"CH3CH2CH2*": "C to 1 Si", "CH3CH2CH*": "C to 1 Ir and 1 Si", "H*": "H to 1 Ir"}, "along_the_path": {"before": {"eV_against_the_top_on_the_structures_mesh": -1.01, "parting_C1–H2_Å": 1.1, "bonded": "C to 1 Si"}, "top": {"eV_against_the_top_on_the_structures_mesh": 0.0, "parting_C1–H2_Å": 1.67, "bonded": "C to 1 Ir and 1 Si; H to 1 Ir"}, "after": {"eV_against_the_top_on_the_structures_mesh": -0.17, "parting_C1–H2_Å": 2.34, "bonded": "C to 1 Ir and 1 Si; H to 1 Ir"}}, "at_the_top": {"bonds_to_the_slab_Å": {"C1–Si(s)": [1.86], "C1–Ir(s)": [2.39], "H2–Ir(s)": [1.62]}, "own_bonds_Å": {"C1–C4": 1.51, "C4–C7": 1.53}, "bader_charge_e": -0.62, "bader_charges_e": {"C1": -0.75, "C4": 0.06, "C7": 0.03}, "work_function_eV": {"clean": 4.95, "with_it": 4.65}, "d_band_centre_of_the_bonded_atoms_when_clean_eV": -2.08, "largest_move_of_a_slab_atom_Å": 0.27, "wavenumbers_cm-1": "644i 62 88 121 185 224 312 430 521 566 785 893 950 1006 1033 1087 1199 1269 1292 1355 1424 1439 1447 2043 2906 2935 2942 2999 3004 3008", "structure_Å": "C1 0.00 0.00 1.52; H2 1.37 0.76 0.96; H3 -0.26 0.87 2.14; C4 0.73 -1.09 2.28; H5 1.64 -0.69 2.77; H6 1.07 -1.87 1.58; C7 -0.19 -1.72 3.33; H8 -1.06 -2.19 2.85; H9 0.34 -2.49 3.90; H10 -0.56 -0.96 4.04; Ir(s) 0.82 0.83 -0.56; Si(s) -1.24 -0.37 0.19"}}, "run_times": ["a search for a fragment's poses with the learned potential PET-MAD (106 atoms): 564 s on 16 vCPUs (AMD EPYC).", "a search for a step's saddles with the learned potential PET-MAD (106 atoms): 1,514 s on 16 vCPUs (Intel Xeon).", "rev-vdW-DF2 search for a saddle and its ends in our DFT code, with the learned potential PET-MAD choosing the steps (106 atoms): 881 s on 16 vCPUs (AMD EPYC).", "rev-vdW-DF2 relaxation of a slab in our DFT code (96 atoms): 55 s on 16 vCPUs (AMD EPYC).", "rev-vdW-DF2 single point on a slab in our DFT code, with a search for lower electronic states, 3 runs (96 to 106 atoms): 29 to 266 s each on 16 vCPUs (AMD EPYC).", "r²SCAN+rVV10 single point on a slab in our DFT code, with a search for lower electronic states, 2 runs (96 to 106 atoms): 116 to 144 s each on 16 vCPUs (AMD EPYC).", "optB88-vdW single point on a slab in our DFT code, with a search for lower electronic states, 2 runs (96 to 106 atoms): 31 to 77 s each on 16 vCPUs (AMD EPYC, Intel Xeon).", "RPBE single point on a slab in our DFT code, with a search for lower electronic states, 2 runs (96 to 106 atoms): 21 to 35 s each on 16 vCPUs (AMD EPYC).", "searches for saddles and their ends with a learned potential, and not DFT (106 atoms): 8 s on one shared H100.", "rev-vdW-DF2 force constants of an adsorbate by finite differences in our DFT code, 2 runs (106 atoms): 748 to 1,491 s each on 16 vCPUs (AMD EPYC, Intel Xeon)."]}